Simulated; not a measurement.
{"formula": "RbMg(CO3)F", "space_group": "P-62m", "property": "relaxed structure and formation energy", "method": {"name": "r²SCAN", "program": "dft", "known_error": "On oxides and halides in our tests, it missed measured formation enthalpies by 0.07 eV per atom and volumes by 1% on average. Its competing phases and elements may have used any of our builds. Put on one zero, their energies agreed within 0.13 meV per atom in nine of ten, but about one magnetic run in fifty ended in another state."}, "notes": ["A learned potential took the relaxation's first steps, and DFT finished it. No distortion of lower symmetry was looked for, except any that an order of spins or orbitals brings, so the crystal may be unstable against one.", "The hull is built from a list of measured and predicted phases of these elements, in the same method. Most of those were relaxed by a learned potential and then loosely by DFT, which in a few left the potential's cell as it was.", "A label such as C1 counts that element's sites, in the structure's order.", "Our list of phases has no other structure of this formula, so none was compared.", "The gap in r²SCAN is typically 20 to 30% too narrow, by our tests."], "values": {"formation_energy_eV_per_atom": -2.446, "energy_above_hull_meV_per_atom": 0, "cohesive_energy_eV_per_atom": 5.23, "band_gap_eV": 5.58, "gap_is_direct": false, "least_direct_gap_eV": 5.6, "density_g_per_cm3": 3.4, "volume_Å3_per_atom": 13.19, "magnetic_order": "none", "dimensions_of_bonding": 3, "is_polar": false, "nearest_neighbours_Å": {"C–O": 1.28, "Mg–F": 1.97, "Rb–O": 2.94}, "neighbours": {"Rb": "10 O (2 at 2.94, 4 at 3.10 and 4 at 3.16 Å) and 3 F (1 at 3.05 and 2 at 3.10 Å)", "Mg": "2 F at 1.97 Å and 4 O (2 at 2.00 and 2 at 2.18 Å) [MgF₂O₄ octahedron, angles 61 to 104°]", "C1 and C2": "3 O at 1.28 Å", "O1": "1 C at 1.28 Å, 2 Mg at 2.18 Å and 2 Rb at 2.94 Å", "O2": "1 C at 1.28 Å, 1 Mg at 2.00 Å and 4 Rb (2 at 3.10 and 2 at 3.16 Å)", "F": "2 Mg at 1.97 Å (179° apart) and 3 Rb (1 at 3.05 and 2 at 3.10 Å)"}, "shortest_distances_of_other_pairs_Å": {"Rb–C": 3.42, "Rb–Mg": 3.62, "Rb–Rb": 3.93, "Mg–Mg": 3.93}, "lowest_mixture_of_other_formulas": [{"formula": "MgCO3", "space_group": "R-3c", "share_of_atoms": 0.476, "formation_energy_eV_per_atom": -2.211, "structure_is_from": "the Materials Project"}, {"formula": "Rb2CO3", "space_group": "P2_1/c", "share_of_atoms": 0.286, "formation_energy_eV_per_atom": -1.885, "structure_is_from": "the Materials Project"}, {"formula": "RbMgF3", "space_group": "Pm-3m", "share_of_atoms": 0.238, "formation_energy_eV_per_atom": -3.541, "structure_is_from": "the Materials Project"}], "energy_above_that_mixture_meV_per_atom": -12}, "measured": ["Measured at an unlisted temperature: a = 9.016 Å and c = 3.940 Å (Tran et al., Journal of the American Chemical Society, 2015; COD 4124275). The relaxed volume is 0.1% smaller. In the measured cell, the relaxed fractional coordinates put every atom within 0.03 Å of its measured place.", "Measured: volume 13.21 Å³/atom (293 K, diffraction)."], "structure": {"cell": {"a": 9.017, "c": 3.934}, "sites": [["Rb", "3f", 0.3846, 0, 0], ["Mg", "3g", 0.7211, 0, 0.5], ["C", "1b", 0, 0, 0.5], ["C", "2d", "1/3", "2/3", 0.5], ["O", "3g", 0.1425, 0, 0.5], ["O", "6k", 0.2012, 0.6849, 0.5], ["F", "3f", 0.7233, 0, 0]], "relaxed_in": "r²SCAN", "before_relaxation": {"source": "a measured one from the Crystallography Open Database", "space_group": "P-62m", "cell": {"a": 9.016, "c": 3.94}, "sites": [["Rb", "3f", 0.3825, 0, 0], ["Mg", "3g", 0.7188, 0, 0.5], ["C", "1b", 0, 0, 0.5], ["C", "2d", "1/3", "2/3", 0.5], ["O", "3g", 0.1424, 0, 0.5], ["O", "6k", 0.2012, 0.6833, 0.5], ["F", "3f", 0.7212, 0, 0]]}}, "notes_on_the_results": {"notes": ["Through its 4 O and 2 F, Mg shares an edge with 1 C, and corners with 4 Mg (Mg–F/O–Mg 179°) and 2 C. Through its 3 O, C1 shares edges with 3 Mg. Through its 3 O, C2 shares corners with 3 Mg. That count leaves out Rb.", "The formation energy is relative to bcc Rb, hcp Mg, graphite, O₂ molecules and F₂ molecules.", "The relaxed crystal is itself among the listed phases, one from the Materials Project, and the Materials Project or the COD lists a sample in its space group.", "No moments survive from a start with parallel spins.", "The band gap is indirect, from A to Γ. The least direct gap lies at Γ."]}, "run_times": {"relaxation_and_ground_state": ["r²SCAN single point, 2 runs (21 atoms): 19 s (54 k-points, spin-polarised) and 22 s (160 k-points) on 4 vCPUs (AMD EPYC).", "r²SCAN relaxation (21 atoms, 54 k-points, 5 steps): 24 s on 4 vCPUs (AMD EPYC).", "r²SCAN single point with band energies (21 atoms, 54 k-points, bands at 54 k-points): 12 s on 16 vCPUs (AMD EPYC).", "r²SCAN single point with band energies (21 atoms, 54 k-points, bands at 12 k-points): 18 s on 4 vCPUs (AMD EPYC).", "Together these used 8.7 vCPU-minutes."]}}